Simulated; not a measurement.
{"formula": "Mg2Ge3O8", "space_group": "C2/m", "property": "point defect", "of": {"defect": "Mg vacancy"}, "method": {"name": "HSE06 supercell at one k-point, with the atoms held where r²SCAN left them after a search in PBEsol, and corrected for its size", "program": "VASP 6.6.1, with our DFT code for the band gap and the permittivities, and pydefect 0.10.1 for the correction", "known_error": "This sort of defect wasn't checked systematically, but donors' levels deeper than 0.1 eV were 0.3 eV from measured ones on average, and anion vacancies' 0.5 eV; it binds localised holes less deeply than our study in r²SCAN, by up to 2 eV in the widest gaps."}, "notes": ["Charges from +4 to −2 were calculated, in a supercell of 78 atoms whose images lie 9.8 Å apart. There, at one mean-value k-point, away from Γ, VASP relaxed 49 defect structures with PBEsol, and then, with r²SCAN, the best at each charge that the defect held. A relaxation stops, often at its first step in the second functional, once it is predicted to gain under 4 meV more in the first or 8 meV in the second, and that gain is counted. One that runs out of steps may have up to 50 meV left. The size correction (after Kumagai and Oba) uses a static permittivity of 7.5 to 10.8 by axis.", "VASP then ran HSE06 on six of the defect's structures and on the perfect cell, with the atoms held. Those are the states that were stable in r²SCAN or might become so, and the hybrid hasn't tested any other charge. The valence-band top is the perfect cell's highest level, moved by r²SCAN's step from its k-point to the true top, and the gap of 5.3 eV is HSE06's by our DFT code.", "Each charge's spin was chosen at a k-point that splits degenerate levels, and in PBEsol unless another came close there, so a higher one may be the true one. Only the nearest neighbours are listed, so longer bonds may be left out.", "The remaining notes are on the crystal's structure and ground state.", "The gap in r²SCAN is typically 20 to 30% too narrow, by our tests."], "caution": "Some of these results are doubtful; see the notes after them.", "structure": {"cell": {"a": 9.912, "b": 5.691, "c": 4.882, "beta": 102.67}, "sites": [["Mg", "4i", 0.2874, 0, 0.8953], ["Ge", "2a", 0, 0, 0], ["Ge", "4h", 0, 0.2603, 0.5], ["O", "4i", 0.0999, 0, 0.3728], ["O", "4i", 0.3946, 0, 0.5992], ["O", "8j", 0.1135, 0.2262, 0.8697]], "relaxed_in": "r²SCAN", "starting_structure": "a calculated one from the Alexandria database"}, "values": {"host_band_gap_eV": 5.32, "stable_charges": null, "transition_levels": [{"charges": "+3/+2", "above_valence_band_eV": null, "below_conduction_band_eV": null}, {"charges": "+2/+1", "above_valence_band_eV": null, "below_conduction_band_eV": null}, {"charges": "+1/-1", "above_valence_band_eV": null, "below_conduction_band_eV": null}, {"charges": "-1/-2", "above_valence_band_eV": 1.83, "below_conduction_band_eV": 3.48}]}, "ground_state": {"method": "r²SCAN", "program": "our DFT code", "energy_above_hull_meV_per_atom": 37, "magnetic_order": "none"}, "notes_on_the_results": {"notes": ["As the Fermi level rises through the gap, the defect's charge seems to go from +3 to +2, then +1, then −1, then −2. (+3/+2) isn't settled, and came out 0.47 eV above the valence-band top and 4.85 eV below the conduction-band bottom. (+2/+1) isn't settled, and came out 1.17 eV above the valence-band top and 4.15 eV below the conduction-band bottom. (+1/−1) isn't settled: at a charge of 0, a further hole may well be held like the one before it, but this method can't show by how much. Whatever that state's energy, the charges +1 and −1 cross 1.45 eV above the valence-band top and 3.86 eV below the conduction-band bottom, so the acceptor level is at least that deep. The charge of +1 may not be stable at all, since the state at a charge of 0 may lie lower. (−1/−2) lies 1.83 eV above the valence-band top and 3.48 eV below the conduction-band bottom.", "Counting from the valence-band top, the study from r²SCAN's energies, in the same gap, has (+3/+2) at 0.49 eV; (+2/−1) unsettled at 1.17 eV; (−1/−2) at 2.42 eV. That study's energy at a charge of −1 isn't plain r²SCAN's, whose self-interaction tends to spread a carrier. The trapped hole's energy is taken from its orbital, as calculated in the same structure without that carrier. Not all of that study's levels are settled.", "At a charge of −2, its 5 nearest O (at first 1.97 to 2.13 Å away) move about 0.1 Å outwards. At a charge of −1, with one unpaired electron and 82% of the atoms' spin on one O, its 5 nearest O (at first 1.97 to 2.13 Å away) move about 0.1 Å outwards. At a charge of +1, with one unpaired electron and 94% of the atoms' spin on two O, one O atom nearby moves 1.0 Å towards the site, and then has 1 O at 1.34 Å, while one other O atom moves 0.7 Å. At a charge of +2, with two unpaired electrons and 75% of the atoms' spin on two O, one O atom nearby moves 1.8 Å, into the empty site, and then has 1 O at 1.27 Å. At a charge of +3, with one unpaired electron and 81% of the atoms' spin on three O, one O atom nearby moves 1.9 Å, into the empty site, and then has 2 O at 1.36 to 1.41 Å.", "At a charge of +3, HSE06 leaves a force of 2.0 eV/Å, net of any in the perfect cell, on an atom, so that state might gain up to some tenths of an eV by relaxing. With self-interaction taken out, the study in r²SCAN traps a hole 2.42 eV from the valence-band top, at a charge of −1. Methods can differ by half an eV or more on such a carrier, even on one structure.", "At a charge of +4 at least one starting structure didn't settle, or rearranged the whole cell, and is left out. At a charge of 0 or above, the vacancy's holes can bond the anions around it in many ways. So further starting structures brought those anions together, or moved one towards the empty site. The most promising new structures, if any, were also relaxed in r²SCAN, and count where it finds them clearly lower. A still lower one isn't ruled out.", "The study in r²SCAN has these doubts, which the hybrid hasn't tested. With the Fermi level at the valence-band top, Ge on Mg's site and a distant vacancy of Ge together cost 0.7 eV less, so there this vacancy may turn into such a pair.", "HSE06 often makes so wide a gap too narrow, by a few tenths of an eV or, in the widest, by over 2 eV, so levels may lie further from one edge or both than is given, and one just inside the true gap may be missed."]}, "run_times": {"this_property": ["Our DFT code, r²SCAN single point (13 atoms, 64 k-points): 5 s on 4 vCPUs (AMD EPYC 9R45).", "Our DFT code, HSE06 single point with band energies (13 atoms, 48 k-points, bands at 1 k-point): 29 s on 16 vCPUs (AMD EPYC).", "Our DFT code, r²SCAN single point with band energies (13 atoms, 150 k-points, bands at 4 k-points): 8 s on 4 vCPUs (Intel Xeon Platinum 8488C).", "Our DFT code, r²SCAN DFPT Γ-point phonons, permittivity and Born charges with their ground state (13 atoms, 64 k-points, further k-points of its own for the field's response): 82 s on 4 vCPUs (Intel Xeon Platinum 8259CL).", "pydefect, finite-size charge corrections, 63 runs: 2 to 4 s each on 4 vCPUs (AMD EPYC), summing to 2.7 min.", "Its runs, timed or not, include those on the perfect crystal, and the semilocal search for the defect's structures."]}}